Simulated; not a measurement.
{"formula": "Ba2PdAuAl4", "space_group": "Amm2", "property": "relaxed structure and formation energy", "method": {"name": "r²SCAN", "program": "our DFT code", "known_error": "On alloys and other crystals with few anions or none in our tests, it missed measured formation enthalpies by 0.05 eV per atom and volumes by 1.5% on average. Its competing phases and elements may have used any of our builds. Put on one zero, their energies agreed within 0.13 meV per atom in nine of ten, but about one magnetic run in fifty ended in another state."}, "notes": ["A learned potential took the relaxation's first steps, and DFT finished it. No distortion of lower symmetry was looked for, except any that an order of spins or orbitals brings, so the crystal may be unstable against one.", "The values with spin–orbit coupling rest on a further run, with no atom moved. All the others leave it out. In our tests on six compounds, our DFT code and VASP differed by 0.01 eV per atom on average in the coupling's effect on the formation energy.", "The hull is built from a list of measured and predicted phases of these elements, in the same method. Most of those were relaxed by a learned potential and then loosely by DFT, which in a few left the potential's cell as it was.", "In our tests the cohesive energies of 22 transition metals missed by 0.4 eV per atom on average, and a compound carries its elements' errors in proportion.", "The states at the Fermi level are averaged over about 0.1 eV.", "A label such as Ba1 counts that element's sites, in the structure's order.", "The formation energy is relative to bcc Ba, fcc Pd (ferromagnetic in r²SCAN, unlike the real metal; the moments lower that metal by about 10 meV per Pd atom), fcc Au and fcc Al.", "Our list of phases has no other structure of this formula, so none was compared."], "structure": {"cell": {"a": 7.456, "b": 4.303, "c": 12.508}, "sites": [["Ba", "2a", 0, 0, 0], ["Ba", "2b", 0.5, 0, 0.0843], ["Pd", "2a", 0, 0, 0.2655], ["Au", "2b", 0.5, 0, 0.8138], ["Al", "4c", 0.1821, 0, 0.7286], ["Al", "4c", 0.3084, 0, 0.354]], "relaxed_in": "r²SCAN", "before_relaxation": {"source": "a calculated one from the Open Quantum Materials Database", "space_group": "Amm2", "cell": {"a": 7.497, "b": 4.32, "c": 12.463}, "sites": [["Ba", "2a", 0, 0, 0], ["Ba", "2b", 0.5, 0, 0.0867], ["Pd", "2a", 0, 0, 0.267], ["Au", "2b", 0.5, 0, 0.8148], ["Al", "4c", 0.1825, 0, 0.7268], ["Al", "4c", 0.3073, 0, 0.3587]]}}, "values": {"formation_energy_eV_per_atom": -0.608, "energy_above_hull_meV_per_atom": 11, "cohesive_energy_eV_per_atom": 3.85, "band_gap_eV": 0.0, "states_at_fermi_level_per_eV_per_atom": 0.49, "unenhanced_sommerfeld_coefficient_mJ_per_K2_per_mol_of_atoms": 1.15, "density_g_per_cm3": 5.68, "volume_Å3_per_atom": 25.08, "magnetic_order": "none", "formation_energy_with_spin_orbit_eV_per_atom": -0.62, "band_gap_with_spin_orbit_eV": 0.0, "states_at_fermi_level_with_spin_orbit_per_eV_per_atom": 0.5, "dimensions_of_bonding": 3, "is_polar": true, "nearest_neighbours_Å": {"Pd–Al": 2.55, "Au–Al": 2.6, "Ba–Pd": 3.32, "Ba–Au": 3.38}, "neighbours": {"Ba1": "3 Pd (1 at 3.32 and 2 at 3.64 Å), 10 Al (4 at 3.64, 2 at 3.66 and 4 at 3.83 Å) and 4 Ba (2 at 3.87 and 2 at 4.30 Å)", "Ba2": "3 Au (1 at 3.38 and 2 at 3.59 Å), 10 Al (2 at 3.66, 4 at 3.68 and 4 at 3.87 Å) and 4 Ba (2 at 3.87 and 2 at 4.30 Å)", "Pd": "6 Al (2 at 2.55 and 4 at 2.59 Å) and 3 Ba (1 at 3.32 and 2 at 3.64 Å)", "Au": "6 Al (2 at 2.60 and 4 at 2.63 Å) and 3 Ba (1 at 3.38 and 2 at 3.59 Å)", "Al1": "2 Pd at 2.59 Å, 1 Au at 2.60 Å, 3 Al (1 at 2.72 and 2 at 2.82 Å) and 5 Ba (1 at 3.66, 2 at 3.68 and 2 at 3.83 Å)", "Al2": "1 Pd at 2.55 Å, 2 Au at 2.63 Å, 3 Al (2 at 2.82 and 1 at 2.86 Å) and 5 Ba (2 at 3.64, 1 at 3.66 and 2 at 3.87 Å)"}, "lowest_mixture_of_other_formulas": [{"formula": "BaAuAl", "space_group": "P2_13", "share_of_atoms": 0.375, "formation_energy_eV_per_atom": -0.702, "structure_is_from": "OQMD"}, {"formula": "BaPd2Al5", "space_group": "Immm", "share_of_atoms": 0.344, "formation_energy_eV_per_atom": -0.636, "structure_is_from": "OQMD"}, {"formula": "BaPdAl2", "space_group": "Cmcm", "share_of_atoms": 0.156, "formation_energy_eV_per_atom": -0.642, "structure_is_by_analogy": true}, {"formula": "Ba21Al40", "space_group": "P31m", "share_of_atoms": 0.125, "formation_energy_eV_per_atom": -0.298, "structure_is_from": "the Materials Project"}], "energy_above_that_mixture_meV_per_atom": 11}, "notes_on_the_results": {"notes": ["No moments survive from a start with parallel spins."]}, "run_times": {"relaxation_and_ground_state": ["The learned potential PET-MAD, first guess at the structure, which DFT may not use (8 atoms): 12 s on 4 vCPUs (AMD EPYC).", "Our DFT code, r²SCAN single point, 4 runs (8 atoms): from 12 s (162 k-points, light settings) to 24 s (480 k-points) on 4 vCPUs (AMD EPYC), summing to 75 s.", "Our DFT code, r²SCAN relaxation (8 atoms, 225 k-points, 5 steps): 10 s on 16 vCPUs (AMD EPYC).", "Our DFT code, r²SCAN single point with band energies (8 atoms, 240 k-points, bands at 208 k-points): 11 s on 16 vCPUs (AMD EPYC).", "Our DFT code, r²SCAN single point with density of states (8 atoms, 96 k-points, 768-point k-mesh for the density of states): 24 s on 4 vCPUs (AMD EPYC).", "Our DFT code, r²SCAN+SOC single point with density of states (8 atoms, 96 k-points, 768-point k-mesh for the density of states): 24 s on 16 vCPUs (AMD EPYC).", "Together these used 19 vCPU-minutes."]}}